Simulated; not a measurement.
{"formula": "KZnPuBr6", "space_group": "P-31c", "property": "orbital make-up of the electronic states", "method": {"name": "r²SCAN+U (U = 1 eV on Pu), with Löwdin's projections of the states", "program": "dft", "known_error": "We haven't tested it with a U on an f shell, and without a U another choice of orbitals often changes a share by 10 to 60% of itself, and typically moves a centre by 0.1 eV, or by 0.3 for an early metal's d and 0.7 for a metal's p."}, "notes": ["The DFT code projects the states on free atoms' orbitals, made orthogonal by Löwdin's method, and our own script averages over energy, so counts and shares are approximate.", "A shell's centre is the mean energy of the middle 80% of its filled states, over all its element's atoms, and its marks are the means around their 10% and 90% points. Its count includes its share of the bonds, so a formally empty shell has one too.", "In our tests against measurement (in arXiv:1505.05245 and arXiv:2007.11150), r²SCAN put the d states of Zn and Cd 1.6 to 3.2 eV too high.", "Energies are from the valence-band top, and states are counted down to −12 eV, or −17 for K 3p, Zn 3d, Pu 6d and Br 4p. A shell may have gaps between its marks, so its centre is a mean and needn't be a level. Weight in a distant band can pull a mark far out, and the centre too.", "The U lowers the filled states of the shell that it acts on and raises the empty ones, so these figures depend on its size.", "In reality the 5f states of Pu are much changed by spin–orbit coupling and by correlation, which are left out, so their figures are only a rough guide.", "The shares of the highest filled and the lowest empty state are means over any states that are degenerate with them. Those within 0.3 eV can differ, since a flatter band nearby can outweigh that state.", "The rest of the states lies in shells that aren't named, such as most elements' outer s, or in no orbital, as between the atoms. Most metals' empty p shells aren't projected on, so their neighbours' counts and shares take in part of that weight.", "The d shell of Pu is wide enough to take in part of the neighbours' states, so its weight in the filled states can be too high.", "These states are calculated without spin–orbit coupling, which would split Br 4p.", "The remaining notes are on the crystal's structure and ground state.", "With spin–orbit coupling a gap in r²SCAN+U is usually too narrow, so it needn't be nearer the real one than the gap without.", "r²SCAN+U can choose the wrong magnetic order, or give one to a crystal that really has none."], "caution": "The crystal's structure or ground state is in some doubt; see the notes after the results.", "values": {"filled_shells": {"K 3p": {"electrons_per_atom": 6.0, "centre_eV": -12.78, "lower_mark_eV": -12.8, "upper_mark_eV": -12.8}, "Zn 3d": {"electrons_per_atom": 10.0, "centre_eV": -6.19, "lower_mark_eV": -6.3, "upper_mark_eV": -6.0}, "Pu 6d": {"electrons_per_atom": 1.8, "centre_eV": null, "lower_mark_eV": null, "upper_mark_eV": -1.6}, "Pu 5f": {"electrons_per_atom": 5.2, "centre_eV": -0.61, "lower_mark_eV": -1.9, "upper_mark_eV": 0.0}, "Br 4p": {"electrons_per_atom": 5.5, "centre_eV": -2.04, "lower_mark_eV": -3.5, "upper_mark_eV": -1.2}}, "shares_within_0.3_eV_of_the_valence_band_top_percent": {"Pu 5f": 87, "Br 4p": 12, "the rest": 1}, "shares_within_0.3_eV_of_the_conduction_band_bottom_percent": {"Pu 5f": 92, "Br 4p": 6, "the rest": 1}, "shares_of_the_highest_filled_state_percent": {"Pu 5f": 81, "Br 4p": 18, "the rest": 1}, "shares_of_the_lowest_empty_state_percent": {"Pu 5f": 94, "Br 4p": 4, "Pu 6d": 1, "the rest": 2}, "other_spins_edge_below_the_valence_band_top_eV": 1.05, "other_spins_edge_above_the_conduction_band_bottom_eV": 1.21, "top_and_bottom_have_opposite_spins": false}, "structure": {"cell": {"a": 7.177, "c": 14.145}, "sites": [["K", "2b", 0, 0, 0], ["Zn", "2c", "1/3", "2/3", 0.25], ["Pu", "2d", "2/3", "1/3", 0.25], ["Br", "12i", 0.0267, 0.379, 0.1403]], "relaxed_in": "r²SCAN+U (U = 1 eV on Pu)", "starting_structure": "a calculated one from the Alexandria database"}, "ground_state": {"method": "r²SCAN+U", "program": "dft", "energy_above_hull_meV_per_atom": 57, "magnetic_order": "ferromagnetic", "kind_of_order_is_decided_in_this_method": false}, "notes_on_the_results": {"notes": ["Part of Pu 6d lies far down, among the s bands, which pull its lower mark down to −14.3 eV, and can pull its centre too, which comes out at −4.89 eV, so neither is given as a value.", "The highest energy at which K 3p holds most of the states is −12.76 eV, and the next band begins 6.45 eV above that.", "The remaining notes are on the crystal's structure and ground state.", "The ground state's moments on plutonium are the spins alone, without the orbital moments that spin–orbit coupling brings. The real moments on plutonium, and their order, may be quite different, or they may vanish.", "The magnetic order is undecided, since the lowest states are too close to rank with confidence. The spins lie 7.2 Å or more apart and hardly couple, so they would be paramagnetic at all but the lowest temperatures.", "An order of the f orbitals shifts atoms by up to 0.02 Å, which is averaged out in the structure that is given.", "The electrons with a U may settle in several states, and this is the lowest that a search found in this cell."]}, "run_times": {"this_property": ["r²SCAN+U single point with density of states (18 atoms, 48 k-points, 324-point k-mesh for the density of states, spin-polarised): 8.5 min on 16 vCPUs (Intel Xeon)."]}}